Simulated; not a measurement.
{"material": "amorphous Ti₀.₆Sc₀.₄O₁.₈ on monolayer WS₂", "family": "amorphous insulators on monolayer channels", "design": {"channel": "WS2", "host": "Ti", "guest": "Sc", "share": 0.4, "nitrogen": 0}, "what": "one cell of amorphous Ti₀.₆Sc₀.₄O₁.₈", "formula": "Sc16Ti24O72", "method": "Quenched from the melt with the learned potential PET-MAD, which also gave the vibrations, and relaxed with its cell in r²SCAN (our DFT code). The gap with vibrations is from one snapshot, so its difference from the gap at rest is noisy. A gap is at Γ. It passes over one filled level for every 20 anions, and up to as many empty ones that are spread over fewer than ten atoms. The optical permittivity is from r²SCAN in VASP.", "check_against_measurements": {"summary": "This method failed its check, against 20 barriers for holes by photoemission on MoS₂ and WS₂ of one or more layers. A change of insulator was 1.31 eV off (root mean square), where 0.5 was allowed and predicting no change gives 1.28. The values were 1.0 eV off, and the worst, one each of TiO₂ and ZnO, 2.5 eV. Three changes of channel on silica were 0.95 eV off, against 0.57. Six conduction edges by internal photoemission were from 0.4 eV too low to 1.4 eV too high. These figures are from before hydrogen was tethered to the anions in the melt. The channel's gap, which the barrier for electrons subtracts, is unchecked, as are the density, the permittivity and the bonds.", "properties": {}}, "caveats": ["By our own rule, a cell is partly crystallised if its cations' strongest Bragg peak is over half a perfect crystal's. Glassy ones have 0.15 to 0.4 of it, and some lie between.", "The hybrid's gaps of these glasses can miss those of real films by about 2 eV either way. Silica's is 9.9 eV against a measured 8.9 (Afanas'ev and Stesmans, 2000)."], "quench_ps": 14.4, "partly_crystallised": false, "density_g_cm3": 3.469, "optical_permittivity_zz": 4.397, "gap_ev": {"r2scan": 3.546, "hse06": 4.776, "dielectric_dependent_pbe0": 5.324, "dielectric_dependent_pbe0_with_vibrations": 5.021}, "cations": {"Sc": {"anions_around": 5.812, "median_bond_angstrom": 2.126}, "Ti": {"anions_around": 5.333, "median_bond_angstrom": 1.93}}, "largest_force_left_ev_angstrom": 0.038, "structure_from_learned_potential": {"lattice_angstrom": [[11.311, 0.0, 0.0], [0.0, 11.311, 0.0], [0.0, 0.0, 11.311]], "sites_fractional": [["Sc", 0.2163, 0.1067, 0.5973], ["O", 0.0952, 0.0385, 0.9046], ["Ti", 0.7946, 0.9564, 0.6954], ["O", 0.7186, 0.3467, 0.6831], ["Ti", 0.4864, 0.1599, 0.5162], ["Sc", 0.7167, 0.1796, 0.3826], ["Sc", 0.2718, 0.496, 0.786], ["O", 0.1193, 0.967, 0.5736], ["O", 0.4017, 0.5406, 0.6635], ["O", 0.5215, 0.859, 0.3949], ["O", 0.1198, 0.3209, 0.256], ["Ti", 0.7409, 0.2244, 0.0485], ["Ti", 0.8254, 0.2511, 0.7772], ["O", 0.6356, 0.0972, 0.5312], ["O", 0.829, 0.859, 0.8069], ["O", 0.8235, 0.0976, 0.0543], ["O", 0.284, 0.527, 0.1481], ["Ti", 0.5162, 0.4591, 0.9723], ["O", 0.4906, 0.7378, 0.8124], ["Sc", 0.4598, 0.5767, 0.1991], ["O", 0.0385, 0.8319, 0.3502], ["O", 0.2314, 0.7843, 0.0519], ["Sc", 0.515, 0.2981, 0.207], ["Ti", 0.533, 0.0056, 0.0357], ["O", 0.8458, 0.5536, 0.8517], ["O", 0.0506, 0.7258, 0.5771], ["O", 0.1308, 0.3889, 0.8196], ["O", 0.106, 0.1956, 0.4402], ["O", 0.2046, 0.9848, 0.1756], ["O", 0.0844, 0.2161, 0.6755], ["Ti", 0.7804, 0.4419, 0.1914], ["Ti", 0.1082, 0.1868, 0.8582], ["O", 0.3274, 0.8875, 0.8576], ["O", 0.8626, 0.9182, 0.552], ["O", 0.4887, 0.3095, 0.582], ["Ti", 0.9552, 0.6992, 0.266], ["Sc", 0.8258, 0.9917, 0.1937], ["O", 0.9204, 0.1287, 0.2751], ["Ti", 0.3692, 0.7836, 0.4417], ["O", 0.4569, 0.835, 0.0566], ["O", 0.4024, 0.0527, 0.6163], ["O", 0.7099, 0.2825, 0.2208], ["Ti", 0.0174, 0.8676, 0.5114], ["Sc", 0.6742, 0.9163, 0.4729], ["O", 0.256, 0.6245, 0.9032], ["O", 0.9508, 0.2497, 0.8916], ["Sc", 0.2275, 0.9686, 0.9953], ["Ti", 0.2313, 0.2828, 0.375], ["Ti", 0.733, 0.7383, 0.1276], ["Ti", 0.6931, 0.6206, 0.4854], ["O", 0.8344, 0.1104, 0.7152], ["Sc", 0.4309, 0.4585, 0.4879], ["O", 0.4921, 0.1578, 0.812], ["O", 0.7308, 0.0112, 0.3388], ["Ti", 0.3734, 0.7566, 0.9421], ["Ti", 0.0632, 0.3759, 0.6645], ["Sc", 0.9621, 0.431, 0.9208], ["O", 0.404, 0.3751, 0.8403], ["Ti", 0.1144, 0.5955, 0.5093], ["O", 0.9104, 0.4014, 0.2787], ["O", 0.7448, 0.7528, 0.4305], ["O", 0.5879, 0.9472, 0.8957], ["O", 0.3207, 0.1525, 0.4451], ["O", 0.8325, 0.3811, 0.052], ["O", 0.7064, 0.7031, 0.9826], ["O", 0.0903, 0.483, 0.0325], ["O", 0.2681, 0.4034, 0.4672], ["O", 0.0881, 0.6787, 0.1839], ["O", 0.973, 0.6007, 0.3937], ["O", 0.4558, 0.5979, 0.0085], ["O", 0.3799, 0.7376, 0.2627], ["O", 0.8744, 0.8233, 0.1794], ["O", 0.9183, 0.3948, 0.7276], ["O", 0.6007, 0.6919, 0.2157], ["Ti", 0.8762, 0.4515, 0.4431], ["O", 0.8151, 0.5393, 0.573], ["O", 0.832, 0.6072, 0.1831], ["Ti", 0.9853, 0.25, 0.3399], ["Ti", 0.1834, 0.6093, 0.0587], ["O", 0.2044, 0.2345, 0.986], ["O", 0.4683, 0.9975, 0.2084], ["O", 0.6389, 0.9027, 0.6679], ["O", 0.6018, 0.4522, 0.1151], ["O", 0.4069, 0.7999, 0.6024], ["O", 0.326, 0.2391, 0.2367], ["O", 0.8546, 0.2847, 0.4532], ["O", 0.7045, 0.2512, 0.8867], ["O", 0.5238, 0.6228, 0.4903], ["O", 0.4647, 0.4435, 0.3131], ["O", 0.6133, 0.4722, 0.8393], ["Sc", 0.6712, 0.7836, 0.8354], ["Ti", 0.5161, 0.8406, 0.2284], ["O", 0.0321, 0.4289, 0.5059], ["O", 0.6604, 0.8995, 0.137], ["O", 0.7268, 0.5033, 0.3725], ["O", 0.5364, 0.2022, 0.3612], ["Sc", 0.3258, 0.0597, 0.2805], ["O", 0.6601, 0.6478, 0.6781], ["Sc", 0.1988, 0.8213, 0.2398], ["Sc", 0.4658, 0.9562, 0.7493], ["Ti", 0.3669, 0.2116, 0.8996], ["Sc", 0.5597, 0.3125, 0.7542], ["O", 0.5901, 0.156, 0.0759], ["O", 0.2841, 0.9044, 0.3861], ["O", 0.2642, 0.1602, 0.7828], ["O", 0.251, 0.6611, 0.4466], ["Sc", 0.2331, 0.3488, 0.1159], ["O", 0.4163, 0.3351, 0.0495], ["O", 0.3818, 0.0695, 0.998], ["Ti", 0.49, 0.6704, 0.6607], ["Ti", 0.7554, 0.5083, 0.7358], ["O", 0.1582, 0.5258, 0.6503]]}, "structure_after_r2scan": {"lattice_angstrom": [[11.321, -0.072, 0.061], [-0.072, 11.275, 0.002], [0.061, 0.002, 11.327]], "sites_fractional": [["Sc", 0.2161, 0.1047, 0.596], ["O", 0.0952, 0.0372, 0.9068], ["Ti", 0.7945, 0.9574, 0.6922], ["O", 0.7206, 0.3486, 0.6829], ["Ti", 0.485, 0.1596, 0.5161], ["Sc", 0.7146, 0.1822, 0.3837], ["Sc", 0.2738, 0.494, 0.7857], ["O", 0.1165, 0.9651, 0.5746], ["O", 0.4035, 0.5378, 0.6634], ["O", 0.5207, 0.8597, 0.3923], ["O", 0.1221, 0.3242, 0.259], ["Ti", 0.7396, 0.2262, 0.0469], ["Ti", 0.8277, 0.2513, 0.7752], ["O", 0.6333, 0.0978, 0.5308], ["O", 0.8282, 0.861, 0.8043], ["O", 0.8188, 0.0981, 0.0535], ["O", 0.2806, 0.5281, 0.1502], ["Ti", 0.5184, 0.4602, 0.9752], ["O", 0.4908, 0.7363, 0.8125], ["Sc", 0.4559, 0.5769, 0.1999], ["O", 0.0378, 0.8314, 0.3514], ["O", 0.2322, 0.782, 0.0519], ["Sc", 0.5143, 0.2994, 0.2078], ["Ti", 0.5305, 0.0096, 0.0374], ["O", 0.848, 0.5521, 0.8517], ["O", 0.0433, 0.725, 0.5805], ["O", 0.132, 0.3868, 0.8185], ["O", 0.1058, 0.1934, 0.4393], ["O", 0.2075, 0.9812, 0.1751], ["O", 0.0868, 0.215, 0.6755], ["Ti", 0.7823, 0.4409, 0.1917], ["Ti", 0.1081, 0.1852, 0.8581], ["O", 0.3298, 0.8868, 0.8579], ["O", 0.86, 0.9176, 0.5482], ["O", 0.4912, 0.3085, 0.5841], ["Ti", 0.9525, 0.7008, 0.2666], ["Sc", 0.8251, 0.993, 0.1938], ["O", 0.9237, 0.1298, 0.2713], ["Ti", 0.3687, 0.7851, 0.4409], ["O", 0.4549, 0.837, 0.0576], ["O", 0.3998, 0.0511, 0.6161], ["O", 0.71, 0.2827, 0.2214], ["Ti", 0.0146, 0.866, 0.5118], ["Sc", 0.6726, 0.9156, 0.4712], ["O", 0.2595, 0.6213, 0.9049], ["O", 0.9512, 0.2483, 0.8895], ["Sc", 0.2272, 0.965, 0.9947], ["Ti", 0.2321, 0.2817, 0.3764], ["Ti", 0.7322, 0.7394, 0.1281], ["Ti", 0.6953, 0.6194, 0.486], ["O", 0.836, 0.1127, 0.7081], ["Sc", 0.4333, 0.4551, 0.4903], ["O", 0.4918, 0.1549, 0.8112], ["O", 0.7299, 0.014, 0.339], ["Ti", 0.3746, 0.7549, 0.9415], ["Ti", 0.0664, 0.3754, 0.6624], ["Sc", 0.9648, 0.4306, 0.9179], ["O", 0.4045, 0.372, 0.8407], ["Ti", 0.1108, 0.5976, 0.5115], ["O", 0.912, 0.4024, 0.278], ["O", 0.7441, 0.7525, 0.4259], ["O", 0.5877, 0.9486, 0.898], ["O", 0.3203, 0.1506, 0.445], ["O", 0.8339, 0.3812, 0.0511], ["O", 0.7082, 0.7058, 0.9824], ["O", 0.0911, 0.4802, 0.0311], ["O", 0.2705, 0.3962, 0.4766], ["O", 0.0847, 0.6796, 0.1827], ["O", 0.9714, 0.6008, 0.3931], ["O", 0.4582, 0.5991, 0.0118], ["O", 0.378, 0.7366, 0.2643], ["O", 0.8736, 0.8247, 0.1801], ["O", 0.9213, 0.3947, 0.726], ["O", 0.5979, 0.6924, 0.2139], ["Ti", 0.8776, 0.452, 0.4426], ["O", 0.8181, 0.5415, 0.5727], ["O", 0.8291, 0.608, 0.1858], ["Ti", 0.9866, 0.2506, 0.3401], ["Ti", 0.1818, 0.6087, 0.0595], ["O", 0.2054, 0.2359, 0.9842], ["O", 0.4703, 0.9994, 0.2082], ["O", 0.6384, 0.9054, 0.6687], ["O", 0.6044, 0.4518, 0.1156], ["O", 0.4088, 0.7961, 0.6], ["O", 0.3253, 0.2381, 0.2362], ["O", 0.8555, 0.2836, 0.452], ["O", 0.7059, 0.2496, 0.8845], ["O", 0.5275, 0.6194, 0.4908], ["O", 0.4613, 0.4433, 0.3133], ["O", 0.6133, 0.4722, 0.8392], ["Sc", 0.6687, 0.7878, 0.8376], ["Ti", 0.5155, 0.8406, 0.2251], ["O", 0.0334, 0.4294, 0.5045], ["O", 0.6611, 0.8999, 0.1377], ["O", 0.7269, 0.4993, 0.3754], ["O", 0.5351, 0.204, 0.3619], ["Sc", 0.326, 0.0592, 0.2802], ["O", 0.6619, 0.6498, 0.6776], ["Sc", 0.1989, 0.8188, 0.2417], ["Sc", 0.4674, 0.9641, 0.7523], ["Ti", 0.3642, 0.2115, 0.8976], ["Sc", 0.5618, 0.3115, 0.755], ["O", 0.5864, 0.1624, 0.0753], ["O", 0.2832, 0.9052, 0.3867], ["O", 0.2642, 0.1575, 0.7825], ["O", 0.2459, 0.663, 0.4464], ["Sc", 0.2343, 0.3489, 0.1166], ["O", 0.4155, 0.341, 0.0528], ["O", 0.3807, 0.0704, 0.999], ["Ti", 0.492, 0.6697, 0.6596], ["Ti", 0.7574, 0.5102, 0.7352], ["O", 0.1587, 0.5271, 0.6512]]}, "run_times": ["r²SCAN and HSE06 on the channel in our DFT code, 2 runs (3 to 12 atoms): 22 to 28 s each on 16 vCPUs (AMD EPYC, Intel Xeon).", "melt, quench and vibrations of the glass with PET-MAD, 6 runs (112 atoms): 1,436 to 2,249 s each on 4 vCPUs (AMD EPYC, Intel Xeon).", "r²SCAN relaxation of the glass in our DFT code, 6 runs (112 atoms): 162 to 376 s each on 16 vCPUs (AMD EPYC, Intel Xeon).", "levels of the glass in our DFT code, once with HSE06 and twice with dielectric-dependent PBE0, 6 runs (112 atoms): 349 to 673 s each on 16 vCPUs (AMD EPYC, Intel Xeon).", "melt and quench of the film with PET-MAD, 16 runs (124 atoms): 1,989 to 2,573 s each on 4 vCPUs (AMD EPYC).", "relaxation of the sheet on the film with PET-MAD and D3, 16 runs (160 atoms): 402 to 742 s each on 4 vCPUs (AMD EPYC).", "r²SCAN+rVV10 relaxation of the stack in our DFT code, 16 runs (160 atoms): 51 to 169 s each on 16 vCPUs (AMD EPYC, Intel Xeon)."]}